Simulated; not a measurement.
{"formula": "YPt2Cu2", "space_group": "I4/mmm", "property": "plasma frequency and Fermi velocity", "method": {"name": "r²SCAN", "program": "The DFT code and BoltzTraP2 26.3.1", "known_error": "In our tests on 28 metals, its plasma frequencies missed the measured ones by 13% in the median and were mostly too high, most of all in the magnets Fe and FeSn, at 1.7 and 2.6 times the measured."}, "notes": ["BoltzTraP2 interpolated the bands from 212 irreducible k-points. The sums over the Fermi surface are at 300 K, without spin–orbit coupling. The plasma frequency is Drude's, unscreened. All electrons are taken to have one mean free path λ, which isn't calculated. Correlations that make electrons heavier are left out."], "values": {"plasma_frequency_eV": 4.34, "rms_fermi_velocity_1e5_m_per_s": 6.61, "resistivity_times_mean_free_path_1e-16_ohm_m2": 18.9, "lowest_plasma_frequency_eV": 3.64, "highest_plasma_frequency_eV": 4.65, "resistivity_times_mean_free_path_along_best_axis_1e-16_ohm_m2": 17.5, "resistivity_times_mean_free_path_along_worst_axis_1e-16_ohm_m2": 22.5}, "structure": {"cell": {"a": 3.766, "c": 12.132}, "sites": [["Y", "2a", 0, 0, 0], ["Pt", "4e", 0, 0, 0.3909], ["Cu", "4d", 0, 0.5, 0.25]], "relaxed_in": "r²SCAN", "starting_structure": "a calculated one from the Alexandria database"}, "ground_state": {"method": "r²SCAN", "program": "dft", "energy_above_hull_meV_per_atom": 93, "magnetic_order": "none"}, "notes_on_the_results": {"notes": ["The plasma frequency is 4.65 eV in the ab plane and 3.64 along c, with a root mean square of 4.34. On their own k-mesh, these sums have 0.28 states per eV and atom at the Fermi level.", "The resistivity times λ is 17.5 × 10⁻¹⁶ Ω m² in the ab plane and 22.5 along c, with a harmonic mean of 18.9."]}, "run_times": {"this_property": ["r²SCAN single point with band energies, 3 runs (5 atoms, 512 k-points): from 10 s (bands at 89 k-points) to 48 s (bands at 320 k-points) on 4 vCPUs (Intel Xeon), summing to 78 s.", "BoltzTraP2, band interpolation and Boltzmann transport, 2 runs (5 atoms, 5 bands): 11 s (89 irreducible k-points) and 12 s (212 irreducible k-points) on 4 vCPUs (AMD EPYC).", "Together these used 6.7 vCPU-minutes."]}}